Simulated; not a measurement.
{"material": "amorphous SiO₂/largely crystalline HfO₂ with an oxide layer of 75% Zr and 25% Sc", "family": "dipole layers between amorphous silica and largely crystalline hafnia", "design": {"dopant": "Zr", "codopant": "Sc", "share": 25}, "added_cations_1e14_per_cm2": {"Sc": 1.81, "Zr": 5.44}, "method": "Learned potentials made this structure. NEP89 quenched the two films, and PET-MAD relaxed them, and then, with every mass set to 25 u, melted the middle of the stack at 5000 K, held it at 3200 K for 4.5 ps, cooled it to 1400 K in 9 ps and then to 100 K, and relaxed it. r²SCAN at 500 eV (PAW, Γ point, dipole correction) then relaxed it for up to 12 steps, towards 0.12 eV/Å. Atoms tagged 0 stayed where the potentials put them, and those tagged 2 moved as one body. The undoped stacks' and crystalline oxides' values were calculated beforehand in the DFT code, with the same PAW files. A threshold shift is the vacuum step of a blank, which is the same stack with a layer of HfO₂, less this stack's.", "check_against_measurements": "This method missed its check: for six elements, differences between mean shifts were 0.32 V off, where 0.25 was allowed and predicting no change gives 0.44. That supports a large change's direction, and not its size. The other quantities are unchecked. Measured with Sc alone, in other stacks: −0.05 V for a whole film of its oxide, with fixed charge taken out (Adachi et al., ECS Transactions 11(4), 157, 2007). No measured shift was compared for Zr.", "limits": "There is no silicon channel, gate metal or fixed charge, and the layer was put at the interface by hand. The potentials have no explicit long-range electrostatics. PET-MAD's energies favour large dipoles more than r²SCAN's do, so it probably exaggerates differences between layers. The slab's free faces can set its gap. The melt's height is fixed by an assumed volume for each oxide, which the added thickness mostly repeats.", "note": "This is one small glass. Its step scatters from glass to glass by 0.6 to 1.2 V, depending on the layer, so only the mean of many is a prediction. A state's shares are as the DFT code divides it among the atoms, and another division would give other shares.", "zero_of_the_shifts": "The blank only adds HfO₂ to HfO₂, which should shift nothing, yet its vacuum step lies 0.26 ± 0.05 V from that of the stack with no layer, for an unknown cause. So the zero of these shifts is unsure by about that much, and those from the blank were mostly more negative than the measured ones. This layer's mean shift is negative from the blank and positive from the stack with no layer, so the calculation doesn't show which way it moves a threshold.", "threshold_shift_of_all_cells_V": {"mean": -0.095, "standard_error": 0.066, "cells": 127, "mean_from_the_stack_with_no_layer": 0.167}, "r2SCAN": {"vacuum_step_hafnia_less_silica_eV": -2.289, "slab_gap_eV": 3.67, "highest_filled_state_shares": {"O": 0.95, "Si": 0.04, "Hf": 0.0, "Sc": 0.0, "Zr": 0.0}, "lowest_empty_state_shares": {"O": 0.36, "Si": 0.0, "Hf": 0.33, "Sc": 0.01, "Zr": 0.3}, "threshold_shift_V": 0.666, "largest_force_left_eV_per_angstrom": 0.264, "dopants": {"Sc": {"effective_coordination_number": 5.04, "oxygen_bond_angstrom": 2.069, "share_of_its_oxygens_on_Si": 0.27, "share_of_its_oxygens_on_Hf": 0.55}, "Zr": {"effective_coordination_number": 5.23, "oxygen_bond_angstrom": 2.081, "share_of_its_oxygens_on_Si": 0.35, "share_of_its_oxygens_on_Hf": 0.48}}, "Si_O_Si_bridges": 44, "oxygens_on_one_Si": 9, "O_O_bonds": 0}, "structure_from_the_learned_potentials": {"cell_angstrom": [10.5, 10.5, 29.0], "elements": "O Si O Si O O O Si Si Si Si O O O O O O O Si O O O O O O O O Si Si O O O Si Si Si Si O O O O O Si O Si Si O O Si O O O Si Si Si O O Si O O O O O O O O O O Si Si O O Si O O O O Hf O Hf O Hf O O O O O O O Hf O O O O Hf O Hf Hf Hf Hf Hf O O O O O O O O Hf Hf O O O O O O O O Hf Hf O O Hf O Hf O O Hf O Hf O Hf O O Hf O Hf O Hf Hf O Hf O O O O O Sc Zr O Sc Zr O Zr Zr O O O O Zr O O O O Zr O O", "tags": "11100011011101111000110011011101001011001111000111100000000100000100000112211211111112122112122122112222121111211122211212222222211211212212112211111111111111111111111", "positions_angstrom": [[1.329, 9.178, 12.235], [3.747, 2.851, 13.177], [6.505, 2.533, 9.902], [8.991, 2.382, 6.346], [5.299, 9.043, 7.245], [9.316, 6.219, 5.26], [0.676, 10.104, 14.61], [8.017, 0.495, 11.543], [4.609, 7.704, 7.828], [3.932, 6.848, 10.416], [6.339, 2.864, 11.492], [1.882, 9.799, 9.783], [9.418, 9.768, 7.608], [0.398, 2.652, 11.654], [6.888, 5.601, 9.609], [4.003, 5.436, 9.611], [2.412, 7.332, 10.729], [3.86, 3.095, 8.134], [1.38, 1.75, 6.705], [6.755, 5.609, 5.253], [5.798, 6.482, 16.194], [4.59, 7.917, 9.407], [10.026, 8.776, 5.259], [5.055, 3.831, 5.994], [9.181, 7.617, 14.745], [6.481, 4.408, 11.861], [8.08, 2.36, 7.7], [6.507, 5.877, 11.173], [9.267, 6.053, 11.669], [7.751, 6.692, 11.805], [10.437, 7.407, 7.458], [7.688, 2.065, 12.129], [5.292, 5.45, 5.926], [2.692, 6.386, 6.277], [2.542, 0.681, 9.354], [8.342, 5.941, 8.886], [5.088, 6.614, 11.536], [9.446, 5.613, 10.054], [0.071, 2.704, 6.619], [8.96, 0.892, 5.642], [1.943, 3.965, 9.704], [1.843, 3.015, 11.032], [10.267, 7.212, 12.165], [1.337, 8.59, 10.681], [9.948, 10.167, 6.11], [8.339, 5.241, 7.445], [8.464, 3.611, 5.427], [7.466, 1.561, 8.981], [8.505, 0.852, 10.033], [2.745, 3.694, 12.214], [5.003, 2.372, 12.217], [4.161, 2.634, 6.612], [5.199, 0.071, 7.76], [8.218, 5.172, 5.826], [0.951, 0.298, 6.107], [2.693, 2.35, 5.94], [10.4, 7.28, 5.827], [2.547, 5.174, 7.37], [3.906, 0.121, 8.739], [10.412, 8.412, 9.868], [8.208, 7.57, 8.727], [5.4, 6.366, 7.293], [3.919, 6.022, 5.243], [6.625, 0.3, 8.468], [1.715, 1.569, 8.269], [2.633, 1.619, 10.658], [4.995, 1.237, 6.634], [9.597, 8.398, 8.458], [3.162, 4.442, 8.698], [3.12, 7.67, 7.171], [1.366, 6.71, 5.426], [5.831, 9.766, 13.029], [4.297, 9.548, 12.599], [1.806, 9.736, 23.753], [1.807, 6.238, 23.757], [3.076, 6.15, 16.481], [3.988, 4.37, 19.646], [1.805, 2.736, 23.753], [4.155, 7.827, 16.431], [0.164, 6.297, 20.005], [3.876, 1.041, 19.677], [8.131, 6.308, 19.865], [5.326, 2.801, 20.091], [3.088, 3.846, 17.614], [2.766, 2.78, 19.873], [4.212, 4.489, 21.743], [5.26, 8.018, 18.214], [9.461, 4.494, 21.742], [2.957, 7.987, 23.329], [5.324, 9.677, 20.119], [2.437, 0.901, 18.138], [9.465, 7.986, 21.744], [7.895, 4.602, 18.055], [2.954, 0.987, 23.326], [6.732, 0.989, 21.94], [1.406, 6.348, 18.2], [0.371, 9.736, 22.224], [5.622, 6.238, 22.228], [3.956, 8.0, 19.736], [9.236, 7.986, 19.567], [9.458, 0.993, 21.741], [1.486, 4.489, 21.939], [9.498, 9.74, 23.692], [9.496, 2.741, 23.693], [7.818, 7.921, 17.804], [9.499, 6.238, 23.699], [5.274, 0.985, 18.291], [8.084, 9.742, 19.704], [1.385, 9.724, 18.56], [9.293, 4.484, 19.52], [6.736, 4.49, 21.937], [3.008, 1.511, 13.723], [5.371, 4.626, 18.166], [8.471, 10.035, 15.536], [4.208, 0.988, 21.743], [7.058, 6.238, 23.756], [4.248, 9.739, 23.701], [7.744, 1.062, 17.787], [6.489, 9.851, 18.394], [8.203, 0.989, 23.325], [0.807, 2.377, 16.237], [4.248, 6.236, 23.696], [8.208, 7.987, 23.327], [1.491, 7.988, 21.937], [2.954, 4.486, 23.327], [7.055, 2.74, 23.754], [6.738, 7.987, 21.939], [5.618, 2.739, 22.227], [7.057, 9.737, 23.754], [9.148, 1.024, 19.529], [6.08, 9.65, 16.388], [5.619, 9.737, 22.228], [8.115, 2.738, 19.79], [0.091, 9.724, 20.11], [0.369, 2.739, 22.224], [5.375, 6.277, 20.104], [8.206, 4.489, 23.327], [1.483, 0.988, 21.937], [1.446, 2.738, 18.079], [0.371, 6.239, 22.227], [0.102, 2.633, 19.779], [6.679, 6.234, 18.425], [4.213, 7.994, 21.746], [4.245, 2.738, 23.696], [2.848, 6.156, 19.56], [10.348, 0.504, 17.88], [0.188, 7.99, 18.074], [9.477, 2.925, 12.958], [2.68, 10.083, 13.62], [6.496, 8.53, 13.853], [6.605, 2.809, 18.363], [4.505, 4.494, 16.234], [4.143, 3.813, 14.425], [10.12, 0.862, 15.814], [10.002, 8.806, 13.41], [9.333, 4.762, 12.628], [9.138, 10.352, 12.465], [2.795, 9.714, 20.023], [5.994, 0.577, 14.01], [6.924, 1.119, 15.626], [0.372, 4.626, 18.069], [6.01, 2.842, 16.303], [6.658, 10.144, 11.648], [8.766, 2.024, 14.824], [7.496, 8.219, 15.574], [3.296, 9.024, 15.165], [2.722, 8.231, 17.95]]}, "structure_after_r2SCAN": {"cell_angstrom": [10.5, 10.5, 29.0], "elements": "O Si O Si O O O Si Si Si Si O O O O O O O Si O O O O O O O O Si Si O O O Si Si Si Si O O O O O Si O Si Si O O Si O O O Si Si Si O O Si O O O O O O O O O O Si Si O O Si O O O O Hf O Hf O Hf O O O O O O O Hf O O O O Hf O Hf Hf Hf Hf Hf O O O O O O O O Hf Hf O O O O O O O O Hf Hf O O Hf O Hf O O Hf O Hf O Hf O O Hf O Hf O Hf Hf O Hf O O O O O Sc Zr O Sc Zr O Zr Zr O O O O Zr O O O O Zr O O", "tags": "11100011011101111000110011011101001011001111000111100000000100000100000112211211111112122112122122112222121111211122211212222222211211212212112211111111111111111111111", "positions_angstrom": [[1.613, 9.231, 12.286], [3.983, 2.934, 13.069], [6.646, 2.576, 9.872], [8.991, 2.382, 6.346], [5.299, 9.043, 7.245], [9.316, 6.219, 5.26], [1.101, 10.252, 14.635], [8.303, 0.493, 11.48], [4.609, 7.704, 7.828], [4.01, 6.798, 10.435], [6.555, 2.891, 11.448], [1.929, 9.717, 9.873], [9.418, 9.768, 7.608], [0.507, 2.701, 11.666], [6.944, 5.571, 9.656], [4.047, 5.39, 9.622], [2.495, 7.274, 10.778], [3.86, 3.095, 8.134], [1.38, 1.75, 6.705], [6.755, 5.609, 5.253], [6.629, 6.458, 15.9], [4.642, 7.871, 9.415], [10.026, 8.776, 5.259], [5.055, 3.831, 5.994], [9.582, 7.482, 14.345], [6.806, 4.41, 11.926], [8.08, 2.36, 7.7], [6.674, 5.892, 11.223], [9.497, 6.247, 11.571], [7.928, 6.771, 11.781], [10.437, 7.407, 7.458], [7.876, 2.046, 12.068], [5.292, 5.45, 5.926], [2.692, 6.386, 6.277], [2.51, 0.609, 9.36], [8.342, 5.941, 8.886], [5.205, 6.542, 11.548], [9.531, 5.684, 9.996], [0.071, 2.704, 6.619], [8.96, 0.892, 5.642], [1.952, 3.967, 9.7], [1.944, 3.015, 11.014], [10.574, 7.465, 11.88], [1.304, 8.464, 10.778], [9.948, 10.167, 6.11], [8.339, 5.241, 7.445], [8.464, 3.611, 5.427], [7.511, 1.534, 8.95], [8.607, 0.836, 9.934], [2.9, 3.71, 12.15], [5.187, 2.407, 12.093], [4.161, 2.634, 6.612], [5.199, 0.071, 7.76], [8.218, 5.172, 5.826], [0.951, 0.298, 6.107], [2.693, 2.35, 5.94], [10.4, 7.28, 5.827], [2.547, 5.174, 7.37], [3.906, 0.121, 8.739], [10.435, 8.501, 9.804], [8.208, 7.57, 8.727], [5.4, 6.366, 7.293], [3.919, 6.022, 5.243], [6.625, 0.3, 8.468], [1.715, 1.569, 8.269], [2.654, 1.583, 10.658], [4.995, 1.237, 6.634], [9.597, 8.398, 8.458], [3.162, 4.442, 8.698], [3.12, 7.67, 7.171], [1.366, 6.71, 5.426], [6.062, 9.675, 12.976], [4.564, 9.594, 12.405], [2.673, 9.793, 23.371], [2.674, 6.295, 23.375], [3.895, 6.336, 16.092], [4.796, 4.431, 19.295], [2.672, 2.792, 23.371], [4.997, 8.065, 15.953], [0.993, 6.358, 19.666], [4.769, 1.118, 19.269], [8.976, 6.386, 19.467], [6.182, 2.857, 19.703], [3.789, 4.052, 17.289], [3.63, 2.814, 19.508], [5.078, 4.545, 21.362], [6.117, 8.022, 17.861], [10.328, 4.55, 21.36], [3.824, 8.043, 22.947], [6.2, 9.739, 19.737], [3.335, 1.006, 17.72], [10.332, 8.042, 21.362], [8.723, 4.653, 17.694], [3.82, 1.043, 22.944], [7.599, 1.045, 21.558], [2.385, 6.37, 17.667], [1.238, 9.793, 21.842], [6.489, 6.294, 21.846], [4.801, 8.049, 19.351], [10.178, 8.002, 19.182], [10.325, 1.049, 21.359], [2.353, 4.545, 21.557], [10.364, 9.797, 23.31], [10.362, 2.797, 23.311], [8.636, 7.989, 17.401], [10.366, 6.294, 23.317], [6.247, 1.052, 17.898], [8.989, 9.789, 19.322], [2.293, 9.796, 18.149], [10.159, 4.586, 19.146], [7.603, 4.546, 21.556], [3.315, 1.628, 13.738], [6.177, 4.663, 17.83], [8.975, 9.947, 14.912], [5.074, 1.044, 21.361], [7.925, 6.294, 23.374], [5.115, 9.796, 23.319], [8.693, 1.041, 17.207], [7.37, 9.826, 18.074], [9.07, 1.045, 22.943], [1.261, 2.517, 16.008], [5.115, 6.292, 23.315], [9.074, 8.044, 22.946], [2.358, 8.044, 21.555], [3.821, 4.542, 22.945], [7.922, 2.796, 23.372], [7.605, 8.043, 21.557], [6.485, 2.796, 21.845], [7.924, 9.793, 23.372], [10.034, 1.067, 19.236], [6.715, 9.66, 16.147], [6.486, 9.793, 21.846], [8.97, 2.746, 19.353], [1.005, 9.728, 19.735], [1.235, 2.795, 21.842], [6.216, 6.324, 19.746], [9.072, 4.545, 22.945], [2.349, 1.044, 21.555], [2.22, 2.794, 17.724], [1.237, 6.296, 21.846], [0.969, 2.724, 19.467], [7.485, 6.276, 18.071], [5.08, 8.05, 21.364], [5.112, 2.794, 23.314], [3.693, 6.231, 19.156], [11.239, 0.606, 17.651], [1.116, 8.004, 17.67], [9.593, 3.147, 12.854], [3.015, 10.208, 13.484], [6.391, 8.38, 13.961], [7.447, 2.92, 17.982], [5.264, 4.628, 15.888], [4.557, 3.947, 14.201], [10.482, 1.05, 15.738], [10.356, 9.084, 13.428], [9.693, 5.028, 12.598], [9.596, 10.521, 12.266], [3.68, 9.812, 19.625], [6.261, 0.528, 13.885], [7.357, 1.132, 15.362], [1.203, 4.727, 17.737], [6.622, 2.942, 15.952], [7.098, 9.938, 11.724], [9.123, 2.114, 14.635], [8.044, 8.09, 15.292], [3.746, 9.237, 15.042], [3.642, 8.339, 17.583]]}, "run_times": ["melt and quench of 2 cells with the learned potential PET-MAD, 64 runs (167 atoms): 2,352 to 5,204 s each on 4 vCPUs (AMD EPYC, Intel Xeon).", "r²SCAN relaxation, 128 runs (167 atoms): 99 to 1,208 s each on 16 vCPUs (AMD EPYC, Intel Xeon).", "HSE06 single point, 4 runs (167 atoms): 460 to 646 s each on 16 vCPUs (AMD EPYC)."]}